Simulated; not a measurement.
{"formula": "MnCo3Pt12", "space_group": "P4/mmm", "property": "Bader charges", "method": {"name": "r²SCAN, with Bader's analysis of the density", "program": "our DFT code", "known_error": "In our tests on over 100 crystals, our DFT code's and VASP's mean charges of an element differed by 0.01 e in the median, and by about 0.3 e at most, in perchlorates, where our DFT code's match a calculation with all the electrons."}, "notes": ["Sites are numbered by element in the order of the structure's list, and are given only where an element's atoms differ by 0.05 e or more.", "A Bader charge is not an oxidation state: in a salt it's usually smaller, and in an alloy it also counts how the atoms share the space.", "Our own script averages the atoms' charges, and gives any maximum of the density on a bond between two like atoms of a non-metal or metalloid to those atoms.", "Electrons between the atoms, as in an electride, count as an atom's unless the density has a maximum there.", "The values leave out spin–orbit coupling.", "The remaining notes are on the crystal's structure and ground state.", "r²SCAN puts the magnetic metals Cr, Fe and Co too low in energy beside many of their compounds, so one that has been made can seem unstable, most of all where that element is among its competing phases.", "r²SCAN can give a metal moments that are too large, or that the real one lacks, and can choose the wrong order."], "values": {"mean_charges_e": {"Mn": 1.13, "Co": 0.79, "Pt": -0.29}, "charges_of_unlike_sites_e": {"Pt1": -0.39, "Pt2": -0.26, "Pt3": -0.26, "Pt4": -0.32, "Pt5": -0.26}, "mean_basin_volumes_Å3": {"Mn": 9.5, "Co": 9.8, "Pt": 16.3}}, "structure": {"cell": {"a": 3.879, "c": 15.542}, "sites": [["Mn", "1a", 0, 0, 0], ["Co", "1b", 0, 0, 0.5], ["Co", "2g", 0, 0, 0.2518], ["Pt", "1c", 0.5, 0.5, 0], ["Pt", "1d", 0.5, 0.5, 0.5], ["Pt", "2h", 0.5, 0.5, 0.2516], ["Pt", "4i", 0, 0.5, 0.1274], ["Pt", "4i", 0, 0.5, 0.3759]], "relaxed_in": "r²SCAN", "starting_structure": "a calculated one from the Alexandria database"}, "ground_state": {"method": "r²SCAN", "program": "our DFT code", "energy_above_hull_meV_per_atom": 3, "magnetic_order": "ferromagnetic"}, "run_times": {"this_property": ["Our DFT code, r²SCAN single point with Bader charges (16 atoms, 864 k-points, spin-polarised): 75 s on 16 vCPUs (AMD EPYC)."]}}